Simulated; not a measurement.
{"formula": "RhGa", "space_group": "Pm-3m", "property": "relaxed structure and ground state", "method": {"name": "vdW-DF2", "program": "VASP 6.6.1", "in_general": "The crystal is relaxed with density functional theory in VASP, a plane-wave PAW code, using vdW-DF2, a nonlocal van der Waals functional, with spin. DFT starts from a learned potential's guess (PET-MAD or PET-OMat) where that lies near the starting structure, and from the starting structure too where the guess goes far. A few collinear magnetic orders are tried wherever a moment survives, and the relaxation keeps the starting symmetry unless such an order lowers it. All this is at 0 K, for perfectly ordered crystals, without zero-point energy, spin–orbit coupling or a Hubbard U. VASP gives the energies, forces and stresses, and our own optimiser moves the atoms and the cell, with the stress corrected for the finite cutoff."}, "structure": {"cell": {"a": 3.136}, "sites": [["Rh", "1a", 0, 0, 0], ["Ga", "1b", 0.5, 0.5, 0.5]], "relaxed_in": "vdW-DF2", "starting_structure": "a measured one from the Crystallography Open Database", "before_relaxation": {"space_group": "Pm-3m", "cell": {"a": 3.003}, "sites": [["Rh", "1a", 0, 0, 0], ["Ga", "1b", 0.5, 0.5, 0.5]]}}, "values": {"volume_Å3_per_atom": 15.41, "density_g_per_cm3": 9.3, "formation_energy_eV_per_atom": -0.436, "band_gap_eV": 0.0, "magnetic_order": "none"}, "measured": ["Measured at an unlisted temperature: a = 3.003 Å (Schulz et al., Journal of Phase Equilibria, 1991; COD 1540930). The relaxed volume is 13.9% larger."], "notes_on_the_results": {"notes": ["Relaxed RhGa: space group Pm-3m, 2 atoms in the primitive cell, 15.41 Å³ per atom, 9.30 g/cm³", "Neighbours: Rh has 8 Ga at 2.72 Å and 6 Rh at 3.14 Å. Ga has 8 Rh at 2.72 Å and 6 Ga at 3.14 Å.", "Formation energy: −0.436 eV per atom, from fcc Rh (space group Fm-3m) and α-Ga (space group Cmce).", "Magnetism: no moments. No lower state came from starting with parallel spins.", "Band gap (vdW-DF2): none, so it is a metal. The density of states at the Fermi level, averaged over about 0.1 eV, is 0.34 per eV per atom."]}, "run_times": {"this_calculation": ["VASP, vdW-DF2 single point, 3 runs (2 atoms, light settings): from 13 s (1,372 k-points) to 22 s (1,372 k-points, spin-polarised) on 16 vCPUs, summing to 50 s.", "The learned potential PET-OMat, finite-difference Hessian to precondition DFT's relaxation, 2 runs (2 atoms): 7 to 8 s each on 4 vCPUs (Intel Xeon).", "VASP, vdW-DF2 relaxation, 2 runs (2 atoms): 35 s (3,456 k-points, 3 steps) and 49 s (1,458 k-points, 4 steps) on 16 vCPUs (AMD EPYC).", "VASP, vdW-DF2 single point with band energies (2 atoms, 1,372 k-points, bands at 140 k-points): 25 s on 16 vCPUs (AMD EPYC).", "Together these used 43 vCPU-minutes."]}}